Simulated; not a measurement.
{"fragment": "Al(CH3CH(CH2)CH3)3", "formula": "AlC12H27", "abbreviations": {"CH3CH(CH2)CH3": "isobutyl, C4H9"}, "face": "η₂-CuAl(001)", "about": "Part of a network of reactions for the thermal atomic layer deposition of CuAl on itself. The slab was cut from the crystal at rev-vdW-DF2's lattice (a = 12.064, b = 4.085, c = 6.914 Å), and is 11.3 Å thick, with its lowest 70% of atoms held and Al and Cu outermost. That cell is monoclinic, with β = 124.9°. In rev-vdW-DF2 it had the lowest surface energy of 43 endings of 6 low-index faces that aren't polar, each in its smallest cell, at chemical potentials midway between those of the film's equilibria with its two neighbouring solids. In rev-vdW-DF2's tests of this slab with Cl, CO and an adatom, a finer k-mesh than the energies' moved an energy of adsorption by up to 0.02 eV (1.6%), a wider cell (where the site was the same) by 0.01 eV (1.1%), and more held layers by 0.05 eV (3.6%), where the percentages are of those energies' mean size. The film is taken to be this form of the crystal, though it may grow in another, or be amorphous.", "method": "Plane-wave PAW DFT. rev-vdW-DF2 made the structures and vibrations, from starts that learned potentials proposed, and r²SCAN+rVV10, optB88-vdW and RPBE are single points on those structures. optB88-vdW is close kin to rev-vdW-DF2, so their agreement shows little, and RPBE has no dispersion, so it binds large fragments too weakly. A star marks what is adsorbed. Each fragment is alone in its cell on a clean face, where a film that grows is crowded and rough. Energies are electronic, with no zero-point energy unless they say so. The slab is Al72Cu66, with its lowest 96 atoms held, in a cell of 1.48 nm² by 30 Å, with a dipole correction. Its k-mesh is 2×2 shifted for structures and 3×3 shifted for energies, which are extrapolated from a Gaussian smearing of 0.2 eV. Each energy had a search for lower electronic states. rev-vdW-DF2's also tested for a magnet, and the other methods have spin only where it found one. Free molecules and solids were relaxed in rev-vdW-DF2 too, in cells and meshes of their own, and each method has one cutoff for them and the slab. Atoms count as bonded within 1.22 times the sum of their covalent radii plus 0.1 Å, and hollows of different stacking aren't told apart. Wavenumbers are with the slab held still, so by the reduced mass the stretch of a bond to one of its atoms is too low, by up to about half where that atom is much the lighter.", "search": "The learned potential PET-MAD relaxed 112 starts, which were made by bringing the free molecule down onto the face, and as that could put its centre on the slab, 72 more that were docked. It then tried 96 changes to the lowest. Another learned potential relaxed 144 more starts. DFT relaxed 5 of the proposed structures.", "known_errors": ["Against 9 binding energies of H, O and small molecules on Ru, Rh and Ir, derived from measurements, the mean absolute error was 0.33 eV (29% of the mean size) in rev-vdW-DF2, 0.49 (43%) in r²SCAN+rVV10, 0.33 (29%) in optB88-vdW and 0.29 (25%) in RPBE. In rev-vdW-DF2, all of them were too strong. RPBE's error is mostly that of NH₃ and two alkanes, which it binds too weakly or not at all. In rev-vdW-DF2, 7 differences between them of over 0.2 eV (0.61 on average) were 25% off, and 100% had the right sign. So rev-vdW-DF2 missed our pass mark (0.2 eV and 25%, with differences under 50% off and 85% right in sign). Trends between faces are barely tested. No measured case had a halogen, a precursor or a large ligand, or was on Mo or a compound.", "In all 26 whole reactions that were checked against tabulated enthalpies (of metal halides, carbonyls and RuO₄), all four methods put the way from the gaseous precursor to the film too far uphill, by a mean 1.6 to 1.9 eV a molecule (47% to 57% of the mean size). Their spread doesn't show this error, and how it's shared among the steps is unknown.", "A random 75 early fragments were searched again, about three times as hard and from another seed. In rev-vdW-DF2 that found a state over 0.1 eV lower (3% of a mean formation energy) in 6 of them, by at most 0.8 eV. The larger ones among them had had about 50 to 65 starts on PET-MAD, where later ones have 112."], "first_starts_that_became_something_else_on_PET-MAD": {"Al(CH3CH(CH2)CH3)2* + CH3CH(CH2)CH3*": 1}, "adsorption_energy_eV": {"reaction": "Al(CH3CH(CH2)CH3)3(g) → Al(CH3CH(CH2)CH3)3*", "rev-vdW-DF2": -1.55, "r²SCAN+rVV10": -1.7, "optB88-vdW": -1.71, "RPBE": 0.16, "range": "1.87 eV, 146% of their mean size (0.16 eV without RPBE)", "signs": "differ, but only by RPBE's"}, "formation_energy_eV": {"reaction": "Al(solid) + 12 CH4(g) → Al(CH3CH(CH2)CH3)3* + 10.5 H2(g)", "rev-vdW-DF2": 6.26, "r²SCAN+rVV10": 7.07, "optB88-vdW": 5.87, "RPBE": 9.81, "range": "3.94 eV, 54% of their mean size (1.20 eV without RPBE)", "signs": "agree"}, "desorption": {"about": "Whole, by detailed balance with an ideal gas, assuming that every collision sticks with no barrier, on 15 sites a nm². It may react sooner. The adsorbate's atoms vibrate harmonically on a rigid slab, with imaginary modes and those under 50 cm⁻¹ raised to that, which understates the entropy of what is loosely bound.", "°C": [200, 300, 400], "rev-vdW-DF2_zero_point_change_on_adsorbing_eV": -0.0, "free_energy_of_adsorption_at_10_Pa_eV": {"rev-vdW-DF2": [-0.08, 0.22, 0.52], "r²SCAN+rVV10": [-0.23, 0.07, 0.37], "optB88-vdW": [-0.24, 0.06, 0.36]}, "log10_rate_constant_per_s": {"rev-vdW-DF2": [3.0, 5.7, 7.6], "r²SCAN+rVV10": [1.3, 4.4, 6.4], "optB88-vdW": [1.2, 4.3, 6.4], "range": [1.8, 1.4, 1.2]}, "unbound_at_this_structure_or_too_weakly_bound_for_a_rate_in": ["RPBE"]}, "in_rev-vdW-DF2": {"bonded": "Al to 1 Al and 1 Cu; C to 1 Al", "bonds_to_the_slab_Å": {"Al1–Cu(s)": [2.49], "Al1–Al(s)": [2.74], "C2–Al(s)": [2.19]}, "own_bonds_Å": {"Al1–C2": 2.25, "C2–C5": 1.55, "C5–C7": 1.53, "C5–C11": 1.53, "Al1–C15": 2.02, "C15–C18": 1.54, "C18–C20": 1.53, "C18–C24": 1.53, "Al1–C28": 2.01, "C28–C31": 1.54, "C31–C33": 1.53, "C31–C37": 1.53}, "bader_charge_e": -0.28, "bader_charges_e": {"Al1": 2.11, "C2": -0.86, "C5": 0.08, "C7": 0.02, "C11": 0.02, "C15": -0.65, "C18": 0.09, "C20": 0.02, "C24": 0.02, "C28": -0.64, "C31": 0.08, "C33": 0.02, "C37": 0.01}, "work_function_eV": {"clean": 4.1, "with_it": 3.88}, "d_band_centre_of_the_bonded_atoms_when_clean_eV": -3.42, "largest_move_of_a_slab_atom_Å": 0.3, "wavenumbers_cm-1": "33 40 50 53 59 63 72 77 84 87 93 118 126 153 163 189 198 229 234 240 242 255 265 272 292 317 341 365 377 386 391 409 412 497 548 562 608 631 671 797 799 811 888 898 900 923 925 930 938 939 939 981 993 1012 1038 1041 1052 1140 1145 1146 1149 1155 1164 1188 1190 1197 1282 1290 1296 1303 1306 1313 1341 1345 1346 1351 1356 1360 1369 1371 1383 1422 1424 1429 1432 1433 1437 1442 1443 1446 1447 1449 1452 2737 2815 2818 2875 2878 2894 2895 2897 2911 2917 2918 2919 2926 2927 2930 2955 2973 2976 2981 2984 2984 2987 2989 2991 2999 3001 3002", "structure_Å": "Al1 0.00 0.00 2.29; C2 -1.03 -1.99 2.29; H3 -1.96 -1.40 2.45; H4 -1.46 -2.83 1.70; C5 -0.58 -2.63 3.63; H6 -0.14 -1.85 4.28; C7 -1.79 -3.22 4.37; H8 -1.49 -3.65 5.34; H9 -2.55 -2.45 4.57; H10 -2.26 -4.01 3.77; C11 0.49 -3.70 3.41; H12 1.36 -3.32 2.86; H13 0.07 -4.55 2.83; H14 0.84 -4.10 4.38; C15 -1.50 1.21 2.88; H16 -1.07 2.22 3.00; H17 -2.22 1.30 2.02; C18 -2.37 0.90 4.12; H19 -2.79 -0.12 4.01; C20 -1.54 0.93 5.40; H21 -1.08 1.92 5.54; H22 -2.16 0.72 6.28; H23 -0.73 0.19 5.38; C24 -3.55 1.87 4.22; H25 -4.19 1.64 5.08; H26 -3.19 2.91 4.32; H27 -4.18 1.83 3.31; C28 1.69 -0.16 3.37; H29 2.09 -1.18 3.22; H30 1.42 -0.10 4.44; C31 2.81 0.86 3.09; H32 3.07 0.79 2.02; C33 4.08 0.54 3.89; H34 3.88 0.60 4.97; H35 4.44 -0.48 3.67; H36 4.89 1.25 3.66; C37 2.34 2.29 3.36; H38 2.02 2.41 4.41; H39 1.48 2.57 2.72; H40 3.15 3.02 3.17; Cu(s) 0.60 0.52 -0.07; Al(s) -0.14 -1.87 0.30"}, "doubts": ["Some of these results are doubtful; see the notes after them."], "notes_on_the_results": {"doubts": ["It has a pose 0.20 eV lower in rev-vdW-DF2 that counts as broken, though its Al–C distance is only 2.77 Å, so its energy depends on where a bond is taken to end.", "In DFT 4 of its 5 starts didn't stay whole, and the lowest of those became Al(CH3CH(CH2)CH3)2* + CH3CH(CH2)CH3*, so this minimum may be a high and short-lived one, whose energy is no guide to how strongly the face binds it."]}, "run_times": ["a search for a fragment's poses with the learned potential PET-MAD (178 atoms): 4,471 s on 16 vCPUs (Intel Xeon).", "relaxations with a learned potential, and not DFT (178 atoms): 58 s on one shared H100.", "rev-vdW-DF2 relaxation of a slab, 6 runs (138 to 178 atoms): 83 to 1,999 s each on 16 vCPUs (AMD EPYC, Intel Xeon).", "rev-vdW-DF2 single point on a slab, with a search for lower electronic states, 3 runs (138 to 178 atoms): 58 to 1,290 s each on 16 vCPUs (AMD EPYC, Intel Xeon).", "r²SCAN+rVV10 single point on a slab, with a search for lower electronic states, 2 runs (138 to 178 atoms): 311 to 375 s each on 16 vCPUs (AMD EPYC).", "optB88-vdW single point on a slab, with a search for lower electronic states, 2 runs (138 to 178 atoms): 125 to 238 s each on 16 vCPUs (AMD EPYC, Intel Xeon).", "RPBE single point on a slab, with a search for lower electronic states, 2 runs (138 to 178 atoms): 88 to 166 s each on 16 vCPUs (AMD EPYC, Intel Xeon).", "rev-vdW-DF2 force constants of an adsorbate by finite differences in the DFT code, 7 runs (178 atoms): 1,079 to 2,678 s each on 16 vCPUs (AMD EPYC, Intel Xeon)."]}